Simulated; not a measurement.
{"formula": "Sr2ZnIrO6", "space_group": "P-1", "property": "electronic permittivity and Born charges", "method": {"name": "HSE06 perturbation theory, with the ions held, on the structure from r²SCAN, in its magnetic order", "program": "dft", "known_error": "In our tests of HSE06 on 15 magnetic insulators, beside four in which it gave no value or didn't finish, the electronic permittivity was typically 6% from the measured one, and no crystal's mean error was much over 10%, except in two compounds of Eu, whose values were 20 and 51% too high, but no tested crystal had a moment on a 4d or 5d metal."}, "notes": ["The indices and the reflectance, at normal incidence, hold well below the gap and above the vibrations, and the polarisability is by Clausius and Mossotti's relation. A single permittivity is a mean over directions, and the single index and the reflectance follow from the mean electronic permittivity. The principal indices are listed lowest first, and the birefringence is their spread.", "Tensors have x along a and y in the plane of a and b, and a Born tensor is that of the atom at its site's listed position, with a row for each direction of the field. An element's sites are numbered in the structure's order.", "The structure's stability wasn't tested in HSE06.", "The values leave out spin–orbit coupling.", "The remaining notes are on the crystal's structure and ground state.", "The magnetic orders were compared without spin–orbit coupling, which is strong on Ir, and can change which is lowest.", "r²SCAN can choose the wrong magnetic order, or give one to a crystal that really has none."], "caution": "Some of these results are doubtful; see the notes after them.", "structure": {"cell": {"a": 5.549, "b": 5.554, "c": 5.59, "alpha": 60.51, "beta": 60.4, "gamma": 89.93}, "sites": [["Sr", "2i", 0.2484, 0.7484, 0.5006], ["Zn", "1a", 0, 0, 0], ["Ir", "1e", 0.5, 0.5, 0], ["O", "2i", 0.2172, 0.3005, 0.9987], ["O", "2i", 0.2474, 0.2741, 0.481], ["O", "2i", 0.3113, 0.7948, 0.9765]], "relaxed_in": "r²SCAN", "starting_structure": "a calculated one from the Alexandria database"}, "values": {"electronic_permittivity": 5.59, "refractive_index": 2.36, "principal_refractive_indices": [2.356, 2.357, 2.376], "birefringence": 0.02, "reflectance_below_the_gap": 0.164, "electronic_polarisability_Å3_per_formula_unit": 17.8, "electronic_permittivity_tensor": [[5.56, 0, 0.02], [0, 5.56, 0.01], [0.02, 0.01, 5.64]], "born_charges_e": [{"site": "Sr", "mean": 2.54, "tensor": [[2.49, -0.09, 0.01], [0.11, 2.49, -0.04], [-0.04, 0.02, 2.64]]}, {"site": "Zn", "mean": 3.62, "tensor": [[3.62, 0.38, -0.08], [-0.38, 3.62, 0.06], [0.07, -0.1, 3.63]]}, {"site": "Ir", "mean": 6.73, "tensor": [[6.77, -0.18, 0.03], [0.17, 6.77, -0.01], [-0.03, 0.05, 6.67]]}, {"site": "O1", "mean": -2.58, "tensor": [[-3.47, -1.16, 0], [-1.21, -2.48, -0.01], [-0.05, -0.01, -1.79]]}, {"site": "O2", "mean": -2.55, "tensor": [[-1.73, -0.06, 0.08], [0.06, -1.73, -0.12], [0.12, -0.11, -4.21]]}, {"site": "O3", "mean": -2.58, "tensor": [[-2.48, 1.21, -0.07], [1.15, -3.47, 0.14], [-0.05, 0.13, -1.79]]}]}, "ground_state": {"method": "r²SCAN", "program": "dft", "energy_above_hull_meV_per_atom": 0, "magnetic_order": "antiferromagnetic"}, "notes_on_the_results": {"notes": ["Where the gap without exact exchange is narrow or closed, as it is here, HSE06's electronic permittivity can be far off.", "The remaining notes are on the crystal's structure and ground state.", "The crystal's relaxation began in space group C2/m with 10 atoms in the primitive cell, and didn't keep that symmetry.", "Without a U, the gap in r²SCAN of a compound with moments on an open d shell can be several times too narrow."]}, "run_times": {"this_property": ["HSE06 single point (20 atoms, 36 k-points, spin-polarised): 52 s on 16 vCPUs (Intel Xeon).", "HSE06 DFPT permittivity and Born charges with their ground state (20 atoms, 36 k-points, further k-points of its own for the field's response, spin-polarised): 14 min on 32 vCPUs (Intel Xeon).", "Together these used 7.7 vCPU-hours."]}}